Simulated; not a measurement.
{"material": "amorphous In₁₂Se₈₈", "family": "infrared chalcogenide glasses", "design": {"base": "Se", "second": "In", "second_percent": 12, "third": null, "third_percent": 0, "fourth": null, "fourth_percent": 0}, "nominal_atomic_percent": {"In": 12.0, "Se": 88.0}, "method": "One cell of this glass, which learned potentials quenched from the melt and DFT then relaxed. One cell's values scatter about the glass's. The melts were cooled under a load, which was chosen to bring six trial glasses near their measured densities. So fast a quench leaves more disorder than a real glass has, and the composition may really crystallise or unmix. VASP then calculated the cells in r²SCAN+rVV10 at one k-point, without spin. A cell counts as relaxed if no force is over 0.15 eV/Å. A learned potential proposes how the ions follow a strain or a field, and directions in which it slides are pinned. That can leave one cell's modulus a fifth too high. The moduli are Voigt's averages, an upper bound. Neighbours are counted within 0.4 Å of the sum of their covalent radii but not across four-membered rings, and their means are over the atoms. The mean bond length averages each kind of bond's median. The formation energy is from the elements' crystals and molecules, whose runs had their own cutoff and k-meshes, with no correction. The electrons' responses are plain r²SCAN's. The spectrum is of independent electrons on a finer mesh, with the empty bands raised by HSE06's shift. Tauc's line is fitted where α is 100,000 to 400,000 per cm. The index is at 1550 nm, from that spectrum alone. The index leaves out the defects' absorption, below the Tauc gap or under 0.25 eV in r²SCAN. A nearly gapless cell's index can be a fifth from the others'.", "check_against_measurements": {"summary": "Against measurements on chalcogenide films and glasses, this method's mean error, and its root-mean-square error in a change, were: density 3% low and 4% (32 cases, and 1 with no value); Young's modulus 14% low and 20% (32 cases); index 7% high and 11% (18 cases); dielectric constant κ 4% high and 24% (8 cases, and 2 with no value); Tauc gap 22% low and 29% (27 cases). Over amorphous materials of all sorts, they were 1% high and 2% for 50 bond lengths, and 1% high and 13% for 53 coordination numbers. Between like materials the Tauc gap did no better than predicting no change. There were too few cases to judge dielectric constant κ. No formation energy or thermal conductivity was compared.", "properties": {"density": {"bar": "met", "least_change_taken_as_resolved": "10%"}, "Young's modulus": {"bar": "missed, with an error in a change of 20%, against a bar of 13% and 44% for predicting no change", "least_change_taken_as_resolved": "22%"}, "refractive index": {"bar": "missed, with an error in a change of 11%, against a bar of 3.5% and 22% for predicting no change", "least_change_taken_as_resolved": "13%"}, "mean bond length": {"bar": "missed, with an error in a change of 2.7% among films, against a bar of 2% and 22% for predicting no change", "least_change_taken_as_resolved": "4%"}, "mean coordination number": {"bar": "missed, with an error in a change of 13% (15% among films), against a bar of 10% and 69% for predicting no change", "least_change_taken_as_resolved": "17%"}}, "failed": {"Tauc gap, between like materials": "an error in a change of 29%, against a bar of 9% and 24% for predicting no change"}}, "atoms_in_the_cell": {"In": 12, "Se": 88}, "density_g_per_cm3": 4.631, "youngs_modulus_gpa": 15.742, "mean_coordination": 2.46, "mean_bond_length_angstrom": 2.497, "formation_energy_ev_per_atom": -0.082, "bulk_modulus_gpa": 12.396, "shear_modulus_gpa": 6.11, "failures": [], "structure_from_the_learned_potential": {"cubic_cell_side_angstrom": 14.359, "positions_angstrom": {"In": [[8.894, 10.212, 11.268], [10.438, 3.439, 8.064], [6.626, 8.895, 8.28], [7.6, 6.579, 12.941], [5.5, 12.903, 12.948], [7.176, 4.855, 7.801], [6.871, 8.887, 1.287], [7.233, 12.754, 8.557], [9.931, 6.77, 9.704], [8.556, 3.577, 11.117], [4.044, 6.741, 8.45], [3.99, 11.652, 6.597]], "Se": [[9.995, 3.517, 2.276], [4.858, 3.165, 2.493], [5.699, 3.697, 5.583], [2.539, 5.403, 0.877], [1.834, 6.698, 7.122], [12.907, 8.811, 7.8], [4.012, 1.615, 0.916], [7.973, 2.48, 8.717], [13.083, 12.436, 9.665], [2.627, 8.339, 5.659], [12.038, 2.689, 1.479], [11.038, 4.238, 10.484], [0.517, 0.633, 12.752], [1.14, 14.254, 0.497], [12.877, 9.359, 11.767], [9.192, 7.035, 3.671], [0.889, 0.296, 3.86], [12.788, 12.626, 2.671], [3.815, 12.957, 8.865], [0.502, 4.048, 12.765], [4.434, 0.694, 11.78], [0.091, 10.935, 11.031], [9.603, 5.66, 7.05], [4.837, 5.176, 1.264], [9.751, 7.953, 12.315], [6.331, 1.388, 5.25], [11.807, 10.489, 13.542], [9.47, 12.501, 4.52], [4.244, 13.169, 4.506], [14.217, 11.421, 4.321], [9.309, 0.836, 11.721], [6.012, 6.934, 6.598], [8.621, 1.544, 4.966], [6.146, 2.152, 12.549], [10.91, 0.101, 8.796], [6.68, 11.545, 10.829], [14.224, 2.778, 6.023], [8.818, 1.521, 2.605], [12.589, 7.02, 9.29], [11.405, 0.692, 12.733], [0.992, 6.839, 10.627], [7.424, 11.073, 14.186], [9.788, 12.541, 8.128], [5.45, 0.225, 8.401], [4.589, 4.21, 9.036], [0.307, 3.884, 9.561], [3.54, 9.7, 2.487], [7.38, 5.973, 10.276], [14.296, 6.304, 12.681], [1.88, 13.605, 11.305], [12.774, 8.25, 1.603], [1.643, 3.707, 4.65], [5.588, 14.28, 1.039], [3.496, 11.249, 13.437], [3.127, 6.42, 11.649], [2.637, 0.288, 5.377], [13.9, 1.695, 9.846], [1.064, 2.452, 2.777], [6.523, 10.997, 6.671], [11.454, 1.369, 6.878], [13.881, 12.403, 0.678], [11.968, 8.104, 5.82], [13.601, 4.475, 7.506], [4.541, 8.878, 9.757], [2.88, 4.147, 12.183], [3.325, 11.742, 1.379], [8.49, 8.923, 4.837], [5.699, 9.513, 3.459], [1.775, 10.322, 6.594], [0.811, 8.577, 1.422], [10.255, 10.386, 4.064], [3.825, 3.374, 6.978], [13.722, 6.827, 4.763], [11.909, 2.862, 13.486], [8.929, 12.521, 0.893], [1.66, 6.759, 2.616], [7.608, 0.597, 13.619], [8.326, 4.243, 13.62], [7.76, 12.85, 2.946], [12.522, 6.004, 1.346], [1.539, 0.512, 9.291], [14.211, 12.892, 7.673], [12.561, 5.2, 3.693], [12.753, 11.702, 6.097], [5.566, 7.921, 13.661], [9.188, 7.71, 1.403], [9.161, 9.245, 8.777], [10.575, 11.996, 12.246]]}}, "structure_relaxed_by_dft": {"cubic_cell_side_angstrom": 14.4, "positions_angstrom": {"In": [[9.095, 10.175, 11.249], [10.532, 3.434, 8.085], [6.682, 8.853, 8.283], [7.601, 6.664, 12.862], [5.792, 12.653, 13.097], [7.177, 4.8, 7.782], [6.942, 8.822, 1.307], [7.375, 12.697, 8.7], [10.009, 6.803, 9.612], [8.681, 3.656, 11.158], [4.048, 6.707, 8.381], [4.133, 11.69, 6.45]], "Se": [[9.791, 3.579, 2.502], [4.884, 3.199, 2.463], [5.526, 3.522, 5.745], [2.325, 5.335, 1.101], [1.877, 6.719, 6.963], [13.023, 8.888, 7.87], [3.918, 1.436, 1.223], [8.038, 2.456, 8.789], [13.166, 12.343, 9.725], [2.739, 8.418, 5.604], [11.86, 2.782, 1.717], [11.159, 4.259, 10.512], [0.338, 0.715, 12.813], [0.968, 0.014, 0.522], [13.005, 9.258, 11.752], [9.271, 6.998, 3.702], [0.761, 0.308, 3.814], [12.812, 12.365, 2.627], [3.687, 13.211, 8.614], [0.38, 4.098, 12.957], [4.854, 0.472, 11.187], [0.162, 10.822, 10.99], [9.634, 5.613, 7.019], [4.669, 5.125, 1.139], [9.882, 7.877, 12.286], [6.198, 1.209, 5.419], [11.918, 10.453, 13.522], [9.484, 12.445, 4.51], [4.148, 13.177, 4.319], [14.353, 11.256, 4.275], [9.416, 0.895, 11.683], [6.05, 6.904, 6.565], [8.519, 1.396, 5.234], [6.106, 2.079, 12.347], [11.084, 0.167, 8.813], [6.743, 11.377, 10.872], [14.252, 2.863, 6.002], [8.671, 1.548, 2.851], [12.682, 7.05, 9.262], [11.381, 0.782, 12.958], [1.365, 6.85, 10.85], [7.715, 11.071, 14.274], [9.934, 12.652, 8.172], [5.55, 0.318, 8.777], [4.588, 4.212, 9.193], [0.312, 4.066, 9.505], [3.502, 9.852, 2.367], [7.466, 6.009, 10.213], [0.037, 6.386, 12.775], [1.741, 13.863, 11.294], [12.869, 8.335, 1.631], [1.696, 3.711, 4.645], [5.718, 14.346, 0.964], [3.423, 11.562, 13.41], [3.307, 6.128, 12.022], [2.48, 0.119, 5.345], [13.777, 1.974, 9.975], [1.07, 2.494, 2.765], [6.643, 11.075, 6.705], [11.565, 1.395, 6.837], [13.81, 12.436, 0.575], [11.798, 8.376, 5.967], [13.63, 4.623, 7.444], [4.581, 8.805, 9.75], [2.743, 3.903, 12.303], [3.271, 11.951, 1.329], [8.482, 8.934, 4.722], [5.644, 9.611, 3.358], [1.924, 10.355, 6.674], [0.87, 8.656, 1.453], [10.175, 10.392, 3.752], [3.71, 3.277, 7.218], [13.524, 7.101, 4.846], [11.788, 2.96, 13.765], [8.935, 12.78, 0.979], [1.688, 6.891, 2.75], [7.607, 0.627, 13.535], [8.045, 4.241, 13.616], [7.718, 12.944, 2.997], [12.591, 6.096, 1.37], [1.307, 0.747, 9.324], [14.323, 12.862, 7.745], [12.625, 5.319, 3.785], [12.956, 11.624, 6.075], [5.687, 8.218, 13.54], [9.233, 7.59, 1.399], [9.242, 9.285, 8.719], [10.786, 11.993, 12.167]]}}, "run_times": ["melt and quench on a learned NEP in LAMMPS, and an anneal on PET-MAD-S 1.6, 6 runs (100 atoms): 1,015 to 1,211 s each on 4 vCPUs (AMD EPYC).", "r²SCAN+rVV10 relaxation in VASP, 6 runs (100 atoms): 800 to 2,986 s each on 16 vCPUs (AMD EPYC).", "a step, with no result, 4 runs: 85 to 127 s each on 16 vCPUs (AMD EPYC).", "r²SCAN+rVV10 elastic constants in VASP, 5 runs (100 atoms): 676 to 1,287 s each on 16 vCPUs (AMD EPYC).", "HSE06 levels in VASP, 4 runs (100 atoms): 156 to 196 s each on 16 vCPUs (AMD EPYC, Intel Xeon).", "r²SCAN optical spectrum in VASP, 4 runs (100 atoms): 567 to 843 s each on 16 vCPUs (AMD EPYC).", "r²SCAN+rVV10 elastic constants in VASP, with no result: 974 s on 16 vCPUs (AMD EPYC)."]}